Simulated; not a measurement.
{"formula": "C8H9CoNO6", "space_group": "P-1", "property": "magnetic ground state among collinear orders", "method": {"name": "r²SCAN+rVV10", "program": "dft", "known_error": "On insulators without a U in our tests, it told rightly whether a magnet has a net moment or is an antiferromagnet in 124 of 135, missed measured ordered moments by 0.4 μB on average, and gave an order to 9 of 22 that really have none. Its competing phases and elements may have used one too. Put on one zero, their energies agreed within 0.13 meV per atom in nine of ten, but about one magnetic run in fifty ended in another state."}, "notes": ["The moments are spins alone, and a site's is that within a sphere whose radius is about 0.4 of its atom's shortest bond.", "A label such as O3 counts that element's sites, in the structure's order.", "Without a U, the gap in r²SCAN+rVV10 of a compound with moments on an open d shell can be several times too narrow."], "caution": "Some of these results are doubtful; see the notes after them.", "values": {"magnetic_order": "antiferromagnetic", "kind_of_order_is_decided_in_this_method": true, "net_moment_μB_per_formula_unit": 0.0, "site_moments_μB": {"Co": [2.56, -2.56], "O3": [0.04, -0.04], "O5": [0.03, -0.03]}, "list_of_orders": [{"order": "spins opposed in all of the Co–Co pairs at 4.76 Å, all at 5.69 Å, none at 6.44 Å and none at 7.29 Å", "energy_meV_per_magnetic_atom": -0.7}, {"order": "the ground state's order (spins opposed in all of the Co–Co pairs at 4.76 Å, all at 5.69 Å, none at 6.44 Å and all at 7.29 Å)", "energy_meV_per_magnetic_atom": -0.7}, {"order": "spins opposed in none of the Co–Co pairs at 4.76 Å, half at 5.69 Å, none at 6.44 Å and all at 7.29 Å", "energy_meV_per_magnetic_atom": -0.7}, {"order": "spins opposed in none of the Co–Co pairs at 4.76 Å, half at 5.69 Å, none at 6.44 Å and none at 7.29 Å", "energy_meV_per_magnetic_atom": -0.6}, {"order": "parallel spins", "energy_meV_per_magnetic_atom": 0}]}, "structure": {"cell": {"a": 6.436, "b": 7.943, "c": 10.179, "alpha": 113.31, "beta": 101.12, "gamma": 98.96}, "sites": [["N", "2i", 0.1351, 0.4538, 0.2024], ["H", "2i", 0.0149, 0.4071, 0.1046], ["H", "2i", 0.0686, 0.419, 0.2744], ["H", "2i", 0.1002, 0.2792, 0.5818], ["H", "2i", 0.1461, 0.1066, 0.3855], ["H", "2i", 0.1941, 0.8409, 0.8834], ["H", "2i", 0.2403, 0.2414, 0.7078], ["H", "2i", 0.266, 0.3482, 0.9546], ["H", "2i", 0.4027, 0.1249, 0.4352], ["H", "2i", 0.3978, 0.3824, 0.3942], ["Co", "2i", 0.2023, 0.7587, 0.3046], ["C", "2i", 0.2383, 0.7468, 0.6047], ["C", "2i", 0.3094, 0.3691, 0.1761], ["C", "2i", 0.331, 0.7797, 0.8657], ["C", "2i", 0.3788, 0.7721, 0.1108], ["C", "2i", 0.3622, 0.3231, 0.0417], ["C", "2i", 0.3832, 0.733, 0.7316], ["C", "2i", 0.4369, 0.3412, 0.2888], ["C", "2i", 0.4559, 0.7485, 0.9778], ["O", "2i", 0.0413, 0.7428, 0.6009], ["O", "2i", 0.1213, 0.2979, 0.6849], ["O", "2i", 0.1733, 0.7483, 0.0953], ["O", "2i", 0.2553, 0.0464, 0.415], ["O", "2i", 0.3253, 0.7538, 0.5038], ["O", "2i", 0.5051, 0.8034, 0.2341]], "relaxed_in": "r²SCAN+rVV10", "starting_structure": "a measured one from the Crystallography Open Database"}, "ground_state": {"method": "r²SCAN+rVV10", "program": "dft", "energy_above_hull_meV_per_atom": 127}, "notes_on_the_results": {"notes": ["By their coarse meshes of k-points, the list's energies can be several meV off.", "The lowest orders that were compared lie within 1 meV per magnetic atom of each other, so in this method the crystal would order only below about 10 K, if at all, unless other pairs of spins couple more strongly.", "Spins are opposed in all of the Co–Co pairs at 4.76 Å and in all at 5.69 Å. The spins form alternating (001) layers, 3.5 to 5.5 Å apart.", "This is the lowest state found from 17 collinear starts. The list's distances and energies, per Co, are from rougher runs with fewer k-points, on the structure relaxed from parallel spins. With the full k-points, and relaxed only where that promised a gain, this state lies 0.7 meV per Co below parallel spins. Relaxing this order promised next to no gain, so its structure is the one to which the parallel start relaxed. The list leaves out further states, from −0.6 up."]}}